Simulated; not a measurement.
{"formula": "HgCdTe2", "space_group": "P3m1", "property": "surface energy and band edges", "of": {"face": "(1 0 -1 2)", "terminations": ["half a plane of Cd, with Te at 1.15 Å beneath it as cut", "half a plane of Cd, with Te at 0.69 Å beneath it as cut"]}, "method": {"name": "r²SCAN+rVV10 on a slab, with HSE06 for the band edges that are marked so", "program": "dft", "known_error": "In our tests on ten faces, ionisation energies were on average 0.4 eV off in HSE06 and 0.8 in r²SCAN, and up to 1.1 and 1.7 too low (MgO), and seven faces' affinities 0.3 and 0.4 eV off on average, and up to 0.9 and 1.2; the surface energy is untested."}, "notes": ["The band edges are the crystal's own, and leave out the face's states in the gap, which either side may hold.", "The cut leaves half of one plane on each side, and a face that ends in a whole plane can have very different values.", "The cut breaks 4.0 Cd–Te (2.82 to 2.83 Å) and 4.0 Hg–Te (2.83 Å) bonds per nm², for the two new faces together.", "The slab's two sides differ, so its energy and stress are their means, and any pair of numbers is in the order of the terminations.", "The slab is bare and stoichiometric. A learned potential (PET-OMat) chose its cut and starting positions, from which r²SCAN+rVV10 relaxed it, with its middle held. A reconstruction may have been missed.", "The remaining notes are on the crystal's structure and ground state.", "With spin–orbit coupling a gap in r²SCAN+rVV10 is usually too narrow, so it needn't be nearer the real one than the gap without."], "caution": "Some of these results are doubtful; see the notes after them.", "values": {"mean_surface_energy_J_per_m2": 0.39, "ionisation_energy_eV": [5.46, 5.25], "electron_affinity_eV": [5.24, 5.03], "ionisation_energy_hse06_eV": [5.7, 5.46], "electron_affinity_hse06_eV": [5.09, 4.85], "filled_surface_states_above_valence_top_eV": 0.2, "mean_tensile_surface_stress_averaged_over_directions_N_per_m": 0.3, "outer_atoms_move_out_from_slab_middle_A": [{"Cd": -1.42}, {"Cd": -1.46}]}, "structure": {"cell": {"a": 4.606, "c": 7.556}, "sites": [["Hg", "1a", 0, 0, 0], ["Cd", "1b", "1/3", "2/3", 0.4985], ["Te", "1a", 0, 0, 0.3747], ["Te", "1b", "1/3", "2/3", 0.8731]], "relaxed_in": "r²SCAN+rVV10", "starting_structure": "a calculated one from the Open Quantum Materials Database", "slab": {"atoms": 64, "thickness_A": 21.9, "surface_cell": {"a": 9.21, "b": 10.99, "gamma": 90.0}}}, "ground_state": {"method": "r²SCAN+rVV10", "program": "dft", "energy_above_hull_meV_per_atom": 9, "magnetic_order": "none"}, "notes_on_the_results": {"notes": ["Relaxing moves Cd atoms by up to 1.5 Å, so the values are of a face that has rearranged, and may no longer end as it was cut.", "The values leave out spin–orbit coupling, which takes the crystal's gap from 0.21 to 0.00 eV, and can move both band edges. If it inverts the bands, the real face may have states that cross the gap.", "The remaining notes are on the crystal's structure and ground state.", "In r²SCAN+rVV10, a gap as narrow as this crystal's is often half the real one, or less."]}, "run_times": {"this_property": ["The learned potential PET-OMat, first guess at the structure, which DFT may not use (4 atoms): 10 s on 4 vCPUs (AMD EPYC).", "The learned potential PET-OMat, screening and relaxations of candidate slabs, 4 runs (at most 128 atoms): from 30 s (1 face) to 2.0 min (12 faces) on 16 vCPUs, summing to 3.9 min.", "r²SCAN+rVV10 relaxation in a fixed cell, 10 runs (cell with vacuum): from 29 s (16 atoms, 15 k-points, 6 steps) to 5.4 min (64 atoms, 9 k-points, 11 steps) on 16 vCPUs (AMD EPYC), summing to 19 min.", "r²SCAN+rVV10 single point, 25 runs: from 21 s (28 atoms, 9 k-points, cell with vacuum) to 3.7 min (64 atoms, 30 k-points, cell with vacuum) on 16 vCPUs, summing to 39 min.", "r²SCAN+rVV10 single point, 8 runs: from 18 s (4 atoms, 240 k-points) to 1.9 min (4 atoms, 1,596 k-points) on 4 vCPUs (AMD EPYC), summing to 5.5 min.", "r²SCAN+rVV10 single point with band energies, 5 runs (cell with vacuum): from 70 s (24 atoms, 28 k-points, bands at 22 k-points) to 5.7 min (64 atoms, 12 k-points, bands at 12 k-points) on 16 vCPUs (AMD EPYC), summing to 17 min.", "r²SCAN+rVV10 single point with band energies, 2 runs (4 atoms, bands at 1 k-point): 8 s (144 k-points) and 8 s (196 k-points) on 4 vCPUs (AMD EPYC).", "HSE06 single point (4 atoms, 144 k-points): 12 s on 16 vCPUs (AMD EPYC).", "HSE06 single point with band energies (4 atoms, 144 k-points, bands at 4 k-points): 28 s on 16 vCPUs (AMD EPYC).", "HSE06 single point, 3 runs (cell with vacuum): from 10 min (16 atoms, 12 k-points) to 42 min (32 atoms, 6 k-points) on 16 vCPUs (AMD EPYC), summing to 83 min.", "HSE06 single point (48 atoms, 4 k-points, cell with vacuum): 74 min on 32 vCPUs (AMD EPYC).", "Together these used 83 vCPU-hours.", "These runs were for 7 cuts of its faces together."]}}